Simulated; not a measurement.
{"material": "amorphous Mg₀.₇Y₀.₃O₁.₁₅ on Si", "family": "amorphous insulators on silicon, germanium and other cubic channels", "design": {"channel": "Si", "host": "Mg", "guest": "Y", "share": 0.3, "nitrogen": 0}, "what": "one periodic stack of amorphous Mg₀.₇Y₀.₃O₁.₁₅ and Si(001), with two interfaces", "formula": "Mg42Y18O85Si88", "method": "A stack is periodic, with two abrupt interfaces on Si(001), and has no native oxide, interlayer, hydrogen or fixed charge. The insulator has just enough extra anions to take the electrons of the faces' cut bonds. The insulator was melted and quenched between the faces by the learned potential PET-MAD, with every mass set to 25 u, under restraints that keep the channel whole, its back bonds free of anions, the anions apart and the film unpolarised. Then r²SCAN relaxed it for up to about eight steps at one k-point, with the channel's inner planes held, and lined up the two sides by the potentials at their atoms. The insulator's edges are medians over 6 cells of the glass alone, which PET-MAD quenched and r²SCAN relaxed. They are from PBE0 with 1/ε∞ of exact exchange, in one snapshot of PET-MAD's zero-point and 300 K vibrations. The channel's edges are HSE06's at r²SCAN's lattice, with the valence edge raised as spin–orbit coupling raises r²SCAN's. The code is our DFT code, but for the channel's lattice and spin–orbit shift and the glass's ε∞, which are VASP's.", "check_against_measurements": {"summary": "This method failed its check, against internal photoemission from one group on 12 channels and photoemission from seven groups on silicon. Between channels, a change in the insulator's conduction edge over the channel's valence edge was 0.68 eV off (root mean square), where 0.5 was allowed and predicting no change gives 0.70. A change of insulator was 0.69 eV off for electrons, against 0.64, and 0.87 for holes, against 0.92. Without silica, both were about twice as far off as predicting no change. Against internal photoemission, the conduction edges of insulators other than silica lay 0.5 eV too low on silicon, on average, and 0.5 eV too high on germanium. Barriers for holes were 0.7 eV too high on average, and Al₂O₃'s and HfO₂'s on silicon 0.9 to 2.3 eV too high. Nine of the alloy channels weren't compared, SiGe among them. The channel's gap, which the barrier for electrons subtracts, is unchecked, as are the density, the permittivity and the bonds.", "properties": {}}, "caveats": ["The potential feels no long-range field, and it sets where the ions near the interface end up, and so the interface's dipole. Melting eight pairs again in r²SCAN moved their mean barriers by up to 0.7 eV, and the standard errors leave that out.", "A stack has a gap if r²SCAN gives it over 0.3 eV at its one k-point. The others are averaged in, and the mean is unsound if they are the majority.", "By our own rule, a cell is partly crystallised if its cations' strongest Bragg peak is over half a perfect crystal's. Glassy ones have 0.15 to 0.4 of it, and some lie between.", "The hybrid's gaps of these glasses can miss those of real films by about 2 eV either way. Silica's is 9.9 eV against a measured 8.9 (Afanas'ev and Stesmans, 2000)."], "against_photoemission": "This very pair wasn't compared. In the check's MgO on Si, the insulator's conduction edge over the channel's valence edge is 0.80 eV below one group's measured value, and the barrier for holes is 0.31 eV above what follows from that group's gap of the insulator. This design may miss by another amount.", "this_stack": {"electron_barrier_ev": 1.217, "hole_barrier_ev": 3.341, "r2scan_gap_at_one_k_point_ev": 1.168}, "mean_of_all_stacks": {"electron_barrier_ev": 1.595, "hole_barrier_ev": 2.962, "percent_with_a_gap": 100.0}, "partly_crystallised": false, "strongest_bragg_peak_of_the_cations": 0.436, "mean_atom_of_the_channel_faces": {"bonds_to_insulator_anions": 2.0, "bonds_to_insulator_cations": 0.188, "bonds_along_the_face": 0.0, "share_with_under_four_bonds": 0.0}, "largest_force_left_ev_angstrom": 0.221, "quench_ps": 14.1, "structure_from_learned_potential": {"lattice_angstrom": [[10.88, 0.0, 0.0], [0.0, 10.88, 0.0], [0.0, 0.0, 31.585]], "sites_fractional": [["Si", 0.0293, 0.0403, 0.4371], ["Si", 0.2319, 0.2567, 0.4241], ["Si", 0.9806, 0.4824, 0.4241], ["Si", 0.2749, 0.7783, 0.4351], ["Si", 0.4845, 0.9879, 0.4388], ["Si", 0.7784, 0.2718, 0.4277], ["Si", 0.5076, 0.5363, 0.4387], ["Si", 0.7419, 0.7178, 0.4361], ["Si", 0.1189, 0.3794, 0.3803], ["Si", 0.3787, 0.1274, 0.3909], ["Si", 0.129, 0.8864, 0.3929], ["Si", 0.3778, 0.6368, 0.3897], ["Si", 0.6167, 0.3804, 0.3932], ["Si", 0.8837, 0.1257, 0.3884], ["Si", 0.6305, 0.8752, 0.3957], ["Si", 0.8694, 0.6257, 0.3849], ["Si", 0.998, 0.2471, 0.3416], ["Si", 0.2526, 0.0032, 0.3461], ["Si", 0.0036, 0.7561, 0.3469], ["Si", 0.2551, 0.5081, 0.3446], ["Si", 0.5015, 0.2521, 0.3468], ["Si", 0.7502, 0.9984, 0.3479], ["Si", 0.5064, 0.757, 0.3465], ["Si", 0.7439, 0.4968, 0.3447], ["Si", 0.125, 0.125, 0.3014], ["Si", 0.375, 0.375, 0.3014], ["Si", 0.125, 0.625, 0.3014], ["Si", 0.375, 0.875, 0.3014], ["Si", 0.625, 0.125, 0.3014], ["Si", 0.875, 0.375, 0.3014], ["Si", 0.625, 0.625, 0.3014], ["Si", 0.875, 0.875, 0.3014], ["Si", 0.0, 0.0, 0.2583], ["Si", 0.25, 0.25, 0.2583], ["Si", 0.0, 0.5, 0.2583], ["Si", 0.25, 0.75, 0.2583], ["Si", 0.5, 0.0, 0.2583], ["Si", 0.75, 0.25, 0.2583], ["Si", 0.5, 0.5, 0.2583], ["Si", 0.75, 0.75, 0.2583], ["Si", 0.125, 0.375, 0.2153], ["Si", 0.375, 0.125, 0.2153], ["Si", 0.125, 0.875, 0.2153], ["Si", 0.375, 0.625, 0.2153], ["Si", 0.625, 0.375, 0.2153], ["Si", 0.875, 0.125, 0.2153], ["Si", 0.625, 0.875, 0.2153], ["Si", 0.875, 0.625, 0.2153], ["Si", 0.0, 0.25, 0.1722], ["Si", 0.25, 0.0, 0.1722], ["Si", 0.0, 0.75, 0.1722], ["Si", 0.25, 0.5, 0.1722], ["Si", 0.5, 0.25, 0.1722], ["Si", 0.75, 0.0, 0.1722], ["Si", 0.5, 0.75, 0.1722], ["Si", 0.75, 0.5, 0.1722], ["Si", 0.125, 0.125, 0.1292], ["Si", 0.375, 0.375, 0.1292], ["Si", 0.125, 0.625, 0.1292], ["Si", 0.375, 0.875, 0.1292], ["Si", 0.625, 0.125, 0.1292], ["Si", 0.875, 0.375, 0.1292], ["Si", 0.625, 0.625, 0.1292], ["Si", 0.875, 0.875, 0.1292], ["Si", 0.9989, 0.9982, 0.0851], ["Si", 0.2539, 0.2488, 0.0868], ["Si", 0.998, 0.4988, 0.0871], ["Si", 0.2573, 0.7448, 0.0848], ["Si", 0.5008, 0.9979, 0.0864], ["Si", 0.75, 0.2534, 0.0838], ["Si", 0.5041, 0.4926, 0.0855], ["Si", 0.7514, 0.75, 0.0851], ["Si", 0.1214, 0.3702, 0.046], ["Si", 0.3833, 0.1279, 0.0437], ["Si", 0.1279, 0.8703, 0.0434], ["Si", 0.3829, 0.611, 0.041], ["Si", 0.6253, 0.3765, 0.0375], ["Si", 0.8721, 0.1233, 0.041], ["Si", 0.6226, 0.8737, 0.0419], ["Si", 0.8766, 0.6209, 0.0424], ["Si", 0.024, 0.228, 0.0016], ["Si", 0.2399, 0.0163, 0.005], ["Si", 0.0262, 0.7229, 0.001], ["Si", 0.2245, 0.5045, 0.0018], ["Si", 0.5191, 0.2266, 0.9951], ["Si", 0.7296, 0.0147, 0.9983], ["Si", 0.5253, 0.7228, 0.9985], ["Si", 0.739, 0.5205, 0.9948], ["Mg", 0.3783, 0.888, 0.9215], ["O", 0.7887, 0.5866, 0.7116], ["O", 0.2503, 0.9282, 0.7294], ["Y", 0.0539, 0.9727, 0.7484], ["O", 0.2481, 0.0508, 0.5232], ["Mg", 0.5142, 0.0143, 0.8276], ["O", 0.8131, 0.7871, 0.646], ["O", 0.8303, 0.738, 0.4754], ["O", 0.7177, 0.3234, 0.7129], ["O", 0.3124, 0.8024, 0.5578], ["Y", 0.6741, 0.4729, 0.7635], ["Mg", 0.2832, 0.2294, 0.6658], ["Mg", 0.1158, 0.4821, 0.6714], ["O", 0.0424, 0.233, 0.5399], ["O", 0.5001, 0.0141, 0.7641], ["O", 0.8647, 0.5037, 0.5384], ["O", 0.2296, 0.3564, 0.7092], ["O", 0.7933, 0.4684, 0.9511], ["Mg", 0.3582, 0.8801, 0.6149], ["O", 0.6187, 0.3322, 0.5341], ["Mg", 0.564, 0.1348, 0.9131], ["O", 0.9601, 0.404, 0.8802], ["O", 0.7417, 0.1877, 0.8987], ["O", 0.5013, 0.6136, 0.8777], ["O", 0.2646, 0.1971, 0.7854], ["O", 0.4313, 0.5175, 0.4832], ["O", 0.5061, 0.4852, 0.6945], ["Mg", 0.4575, 0.5907, 0.8201], ["O", 0.1315, 0.1544, 0.4454], ["O", 0.2671, 0.3381, 0.466], ["Mg", 0.2224, 0.5255, 0.4884], ["Y", 0.1334, 0.8876, 0.5235], ["O", 0.1669, 0.5024, 0.5501], ["Y", 0.8304, 0.6662, 0.5854], ["Mg", 0.9432, 0.3139, 0.8261], ["O", 0.3166, 0.2744, 0.5535], ["Y", 0.6461, 0.6876, 0.6699], ["O", 0.2909, 0.6369, 0.798], ["O", 0.4503, 0.7527, 0.9557], ["Y", 0.3427, 0.28, 0.841], ["O", 0.478, 0.4367, 0.7893], ["Mg", 0.6075, 0.4134, 0.5917], ["O", 0.1914, 0.1967, 0.8819], ["O", 0.247, 0.4488, 0.955], ["O", 0.4718, 0.2549, 0.9485], ["Mg", 0.1977, 0.1438, 0.5794], ["Mg", 0.4443, 0.3741, 0.5237], ["O", 0.095, 0.6363, 0.7088], ["Mg", 0.8136, 0.2019, 0.7501], ["O", 0.7794, 0.7564, 0.8902], ["Y", 0.4885, 0.6889, 0.5597], ["O", 0.1289, 0.119, 0.9938], ["O", 0.0064, 0.2654, 0.9519], ["Mg", 0.0765, 0.7996, 0.9024], ["O", 0.4434, 0.1654, 0.6922], ["Mg", 0.4814, 0.1097, 0.6284], ["O", 0.2521, 0.5309, 0.6353], ["O", 0.7547, 0.2216, 0.4751], ["Mg", 0.1177, 0.9686, 0.6343], ["O", 0.5264, 0.043, 0.4853], ["Y", 0.8799, 0.5908, 0.8673], ["Mg", 0.1382, 0.0918, 0.9297], ["O", 0.0518, 0.5317, 0.4654], ["Mg", 0.1332, 0.2909, 0.7572], ["O", 0.624, 0.1162, 0.9837], ["Mg", 0.1613, 0.5448, 0.8304], ["Y", 0.3422, 0.5979, 0.9145], ["O", 0.215, 0.719, 0.4773], ["Mg", 0.4068, 0.982, 0.5293], ["Y", 0.9645, 0.5524, 0.7527], ["O", 0.2835, 0.0692, 0.6304], ["O", 0.8235, 0.5716, 0.8028], ["O", 0.0077, 0.7356, 0.5503], ["O", 0.0012, 0.177, 0.7434], ["Mg", 0.8112, 0.4382, 0.669], ["O", 0.0614, 0.0005, 0.5776], ["Mg", 0.2181, 0.767, 0.6992], ["Mg", 0.6886, 0.2265, 0.8409], ["Y", 0.1531, 0.6659, 0.5937], ["O", 0.1984, 0.8127, 0.6405], ["O", 0.6128, 0.8377, 0.7156], ["Mg", 0.1969, 0.2185, 0.5061], ["Y", 0.7455, 0.8455, 0.7684], ["O", 0.2563, 0.7722, 0.8955], ["Mg", 0.8537, 0.3192, 0.9225], ["O", 0.9719, 0.4079, 0.7018], ["O", 0.5881, 0.6991, 0.7924], ["Y", 0.44, 0.8166, 0.758], ["O", 0.7732, 0.3164, 0.7983], ["Mg", 0.6486, 0.1514, 0.5171], ["O", 0.8676, 0.3922, 0.4436], ["Mg", 0.8227, 0.9504, 0.6781], ["Y", 0.9948, 0.2237, 0.672], ["Mg", 0.2416, 0.8035, 0.8309], ["O", 0.5765, 0.266, 0.6245], ["O", 0.4149, 0.8596, 0.8263], ["O", 0.7694, 0.0315, 0.7348], ["O", 0.7008, 0.9456, 0.8294], ["Mg", 0.9523, 0.6351, 0.5019], ["O", 0.0547, 0.6698, 0.8568], ["Y", 0.9997, 0.3906, 0.5764], ["Mg", 0.3499, 0.0874, 0.7444], ["O", 0.5173, 0.185, 0.8506], ["Mg", 0.133, 0.3616, 0.9082], ["O", 0.3801, 0.8808, 0.4533], ["O", 0.9918, 0.9979, 0.4847], ["O", 0.659, 0.6524, 0.9816], ["O", 0.7591, 0.0801, 0.5612], ["Mg", 0.5585, 0.3123, 0.6841], ["O", 0.0717, 0.4235, 0.794], ["O", 0.4781, 0.7322, 0.6277], ["O", 0.8649, 0.2963, 0.6258], ["O", 0.1233, 0.9289, 0.8106], ["O", 0.9222, 0.8162, 0.7344], ["O", 0.9897, 0.5754, 0.6269], ["O", 0.1417, 0.291, 0.6278], ["Mg", 0.94, 0.7036, 0.6802], ["O", 0.1371, 0.6248, 0.9921], ["O", 0.7822, 0.9508, 0.9558], ["O", 0.4905, 0.9826, 0.5838], ["O", 0.262, 0.4528, 0.8697], ["Mg", 0.7673, 0.3895, 0.5041], ["O", 0.929, 0.1364, 0.8376], ["O", 0.0339, 0.9763, 0.8986], ["O", 0.6739, 0.0312, 0.6484], ["O", 0.4527, 0.4985, 0.5763], ["Mg", 0.7328, 0.1769, 0.6145], ["Mg", 0.4033, 0.5913, 0.655], ["O", 0.274, 0.988, 0.9561], ["O", 0.5262, 0.9611, 0.8968], ["Mg", 0.5988, 0.0298, 0.7106], ["Mg", 0.286, 0.4179, 0.5883], ["O", 0.7092, 0.5348, 0.624], ["Mg", 0.6663, 0.9368, 0.5895], ["Y", 0.8366, 0.0082, 0.8815], ["O", 0.9729, 0.7551, 0.9543], ["Mg", 0.7927, 0.7729, 0.9502], ["Y", 0.3467, 0.4991, 0.7403], ["O", 0.3684, 0.6791, 0.7104], ["O", 0.6685, 0.7687, 0.5651], ["Mg", 0.0948, 0.0704, 0.8459], ["Mg", 0.9362, 0.084, 0.5411], ["O", 0.6276, 0.623, 0.4515], ["Y", 0.5921, 0.7896, 0.8642], ["O", 0.9928, 0.0196, 0.6738]]}, "structure_after_r2scan": {"lattice_angstrom": [[10.88, 0.0, 0.0], [0.0, 10.88, 0.0], [0.0, 0.0, 31.585]], "sites_fractional": [["Si", 0.0276, 0.0332, 0.436], ["Si", 0.2287, 0.251, 0.424], ["Si", 0.9814, 0.4813, 0.4222], ["Si", 0.2772, 0.7742, 0.4337], ["Si", 0.4789, 0.9907, 0.4391], ["Si", 0.7813, 0.2693, 0.4257], ["Si", 0.5091, 0.5308, 0.4345], ["Si", 0.7394, 0.7156, 0.4349], ["Si", 0.1206, 0.3774, 0.3799], ["Si", 0.3769, 0.1265, 0.3904], ["Si", 0.1285, 0.8818, 0.3927], ["Si", 0.3784, 0.6349, 0.3878], ["Si", 0.6182, 0.3766, 0.3918], ["Si", 0.8845, 0.1224, 0.3872], ["Si", 0.6299, 0.8781, 0.3969], ["Si", 0.8696, 0.626, 0.3842], ["Si", 0.9984, 0.2463, 0.3412], ["Si", 0.2509, 0.0014, 0.3459], ["Si", 0.0031, 0.7552, 0.3462], ["Si", 0.2549, 0.507, 0.3438], ["Si", 0.5004, 0.2505, 0.3461], ["Si", 0.7489, 0.9973, 0.3472], ["Si", 0.5075, 0.7585, 0.3462], ["Si", 0.7446, 0.4962, 0.3442], ["Si", 0.125, 0.125, 0.3014], ["Si", 0.375, 0.375, 0.3014], ["Si", 0.125, 0.625, 0.3014], ["Si", 0.375, 0.875, 0.3014], ["Si", 0.625, 0.125, 0.3014], ["Si", 0.875, 0.375, 0.3014], ["Si", 0.625, 0.625, 0.3014], ["Si", 0.875, 0.875, 0.3014], ["Si", 0.0, 0.0, 0.2583], ["Si", 0.25, 0.25, 0.2583], ["Si", 0.0, 0.5, 0.2583], ["Si", 0.25, 0.75, 0.2583], ["Si", 0.5, 0.0, 0.2583], ["Si", 0.75, 0.25, 0.2583], ["Si", 0.5, 0.5, 0.2583], ["Si", 0.75, 0.75, 0.2583], ["Si", 0.125, 0.375, 0.2153], ["Si", 0.375, 0.125, 0.2153], ["Si", 0.125, 0.875, 0.2153], ["Si", 0.375, 0.625, 0.2153], ["Si", 0.625, 0.375, 0.2153], ["Si", 0.875, 0.125, 0.2153], ["Si", 0.625, 0.875, 0.2153], ["Si", 0.875, 0.625, 0.2153], ["Si", 0.0, 0.25, 0.1722], ["Si", 0.25, 0.0, 0.1722], ["Si", 0.0, 0.75, 0.1722], ["Si", 0.25, 0.5, 0.1722], ["Si", 0.5, 0.25, 0.1722], ["Si", 0.75, 0.0, 0.1722], ["Si", 0.5, 0.75, 0.1722], ["Si", 0.75, 0.5, 0.1722], ["Si", 0.125, 0.125, 0.1292], ["Si", 0.375, 0.375, 0.1292], ["Si", 0.125, 0.625, 0.1292], ["Si", 0.375, 0.875, 0.1292], ["Si", 0.625, 0.125, 0.1292], ["Si", 0.875, 0.375, 0.1292], ["Si", 0.625, 0.625, 0.1292], ["Si", 0.875, 0.875, 0.1292], ["Si", 0.9981, 0.999, 0.0852], ["Si", 0.2523, 0.2495, 0.0865], ["Si", 0.9969, 0.4999, 0.0871], ["Si", 0.256, 0.7452, 0.0848], ["Si", 0.4995, 0.9989, 0.0859], ["Si", 0.7487, 0.253, 0.084], ["Si", 0.502, 0.4941, 0.0854], ["Si", 0.75, 0.7505, 0.0848], ["Si", 0.1182, 0.3707, 0.0458], ["Si", 0.3799, 0.128, 0.0428], ["Si", 0.1263, 0.8708, 0.0435], ["Si", 0.3783, 0.6107, 0.0404], ["Si", 0.6223, 0.3756, 0.0381], ["Si", 0.8685, 0.1221, 0.0409], ["Si", 0.6192, 0.8726, 0.0412], ["Si", 0.8749, 0.6211, 0.0422], ["Si", 0.0185, 0.2291, 0.0015], ["Si", 0.234, 0.0186, 0.0043], ["Si", 0.0248, 0.7243, 0.0011], ["Si", 0.2194, 0.5043, 0.0011], ["Si", 0.5162, 0.2273, 0.9948], ["Si", 0.7254, 0.0151, 0.9975], ["Si", 0.5202, 0.7216, 0.9977], ["Si", 0.7351, 0.5193, 0.9958], ["Mg", 0.3722, 0.8897, 0.9221], ["O", 0.7535, 0.5695, 0.7132], ["O", 0.2347, 0.9269, 0.7288], ["Y", 0.0334, 0.9704, 0.7486], ["O", 0.2348, 0.0466, 0.5237], ["Mg", 0.515, 0.0078, 0.8248], ["O", 0.8255, 0.7732, 0.6447], ["O", 0.8235, 0.7311, 0.4758], ["O", 0.6988, 0.3001, 0.7127], ["O", 0.2927, 0.7798, 0.5641], ["Y", 0.6336, 0.469, 0.7584], ["Mg", 0.2604, 0.215, 0.6658], ["Mg", 0.1098, 0.4633, 0.6698], ["O", 0.0347, 0.22, 0.5411], ["O", 0.4942, 0.0109, 0.7613], ["O", 0.8625, 0.4952, 0.5372], ["O", 0.2081, 0.3417, 0.7083], ["O", 0.7861, 0.465, 0.9521], ["Mg", 0.3528, 0.8819, 0.6119], ["O", 0.621, 0.3231, 0.5319], ["Mg", 0.5549, 0.1332, 0.9122], ["O", 0.9458, 0.4027, 0.8789], ["O", 0.7312, 0.1908, 0.8966], ["O", 0.4844, 0.6059, 0.8767], ["O", 0.2468, 0.1855, 0.7862], ["O", 0.4312, 0.5052, 0.4778], ["O", 0.4879, 0.4708, 0.6998], ["Mg", 0.4329, 0.5818, 0.8199], ["O", 0.1266, 0.1503, 0.4447], ["O", 0.2637, 0.3286, 0.4668], ["Mg", 0.2224, 0.5182, 0.487], ["Y", 0.1374, 0.8749, 0.5236], ["O", 0.1704, 0.479, 0.5482], ["Y", 0.8315, 0.6582, 0.5842], ["Mg", 0.9299, 0.3149, 0.825], ["O", 0.3356, 0.2511, 0.552], ["Y", 0.6525, 0.6881, 0.6663], ["O", 0.2707, 0.6386, 0.7974], ["O", 0.4485, 0.7511, 0.9539], ["Y", 0.3328, 0.2809, 0.838], ["O", 0.4367, 0.4224, 0.7909], ["Mg", 0.6041, 0.4031, 0.5901], ["O", 0.178, 0.1973, 0.8806], ["O", 0.2382, 0.4468, 0.9542], ["O", 0.4683, 0.2558, 0.9482], ["Mg", 0.1671, 0.128, 0.5803], ["Mg", 0.45, 0.3716, 0.5196], ["O", 0.1066, 0.607, 0.7109], ["Mg", 0.8026, 0.1912, 0.7543], ["O", 0.7661, 0.7481, 0.8925], ["Y", 0.482, 0.6875, 0.561], ["O", 0.123, 0.1204, 0.9933], ["O", 0.9982, 0.2644, 0.9516], ["Mg", 0.0702, 0.8055, 0.902], ["O", 0.4187, 0.1607, 0.6896], ["Mg", 0.47, 0.1049, 0.6313], ["O", 0.2571, 0.5091, 0.6344], ["O", 0.7616, 0.2157, 0.473], ["Mg", 0.1004, 0.9512, 0.6345], ["O", 0.5149, 0.0577, 0.4846], ["Y", 0.87, 0.5939, 0.8662], ["Mg", 0.1259, 0.0936, 0.9285], ["O", 0.0525, 0.5304, 0.4637], ["Mg", 0.1192, 0.2839, 0.7582], ["O", 0.6212, 0.1179, 0.9834], ["Mg", 0.1423, 0.5455, 0.8296], ["Y", 0.3249, 0.5988, 0.9134], ["O", 0.2234, 0.7127, 0.4768], ["Mg", 0.4008, 0.0775, 0.5366], ["Y", 0.9443, 0.5525, 0.7476], ["O", 0.2667, 0.0473, 0.6279], ["O", 0.825, 0.6202, 0.8004], ["O", 0.0105, 0.7202, 0.5486], ["O", 0.9861, 0.1763, 0.7433], ["Mg", 0.7887, 0.4255, 0.6693], ["O", 0.0485, 0.9826, 0.5768], ["Mg", 0.2047, 0.7622, 0.7038], ["Mg", 0.6676, 0.251, 0.8428], ["Y", 0.156, 0.6458, 0.5921], ["O", 0.1395, 0.7831, 0.6463], ["O", 0.6187, 0.8247, 0.7166], ["Mg", 0.1828, 0.2133, 0.506], ["Y", 0.7515, 0.7995, 0.7702], ["O", 0.2508, 0.7796, 0.8942], ["Mg", 0.845, 0.3186, 0.9226], ["O", 0.9518, 0.4059, 0.6977], ["O", 0.5685, 0.6652, 0.7871], ["Y", 0.442, 0.8079, 0.7564], ["O", 0.7574, 0.3314, 0.7988], ["Mg", 0.6553, 0.1456, 0.5141], ["O", 0.8686, 0.3906, 0.4416], ["Mg", 0.8257, 0.9313, 0.6801], ["Y", 0.9735, 0.2174, 0.6733], ["Mg", 0.2366, 0.8053, 0.8294], ["O", 0.5674, 0.2579, 0.6244], ["O", 0.4148, 0.8514, 0.8241], ["O", 0.7834, 0.012, 0.7379], ["O", 0.6931, 0.9188, 0.8271], ["Mg", 0.948, 0.6268, 0.5006], ["O", 0.0463, 0.6664, 0.8618], ["Y", 0.9911, 0.3809, 0.578], ["Mg", 0.3385, 0.0805, 0.7438], ["O", 0.5066, 0.1807, 0.8488], ["Mg", 0.1223, 0.3612, 0.9063], ["O", 0.3794, 0.8791, 0.4501], ["O", 0.9902, 0.9883, 0.4832], ["O", 0.6529, 0.6489, 0.9825], ["O", 0.7525, 0.0724, 0.5601], ["Mg", 0.5377, 0.3002, 0.6847], ["O", 0.0541, 0.4247, 0.792], ["O", 0.4671, 0.7279, 0.6286], ["O", 0.8508, 0.2892, 0.6239], ["O", 0.1089, 0.924, 0.8106], ["O", 0.9284, 0.7915, 0.7292], ["O", 0.9914, 0.5585, 0.6237], ["O", 0.1255, 0.2719, 0.6266], ["Mg", 0.9812, 0.7075, 0.6703], ["O", 0.1357, 0.6273, 0.99], ["O", 0.7749, 0.9542, 0.954], ["O", 0.4835, 0.9878, 0.5839], ["O", 0.2471, 0.4539, 0.8682], ["Mg", 0.7686, 0.3832, 0.5026], ["O", 0.9156, 0.1348, 0.8326], ["O", 0.0191, 0.9805, 0.897], ["O", 0.6749, 0.017, 0.6497], ["O", 0.4535, 0.4915, 0.5702], ["Mg", 0.723, 0.1667, 0.6148], ["Mg", 0.3985, 0.5857, 0.6587], ["O", 0.2656, 0.9899, 0.9551], ["O", 0.5207, 0.9595, 0.8961], ["Mg", 0.614, 0.0131, 0.7142], ["Mg", 0.2952, 0.4016, 0.5857], ["O", 0.702, 0.5275, 0.6226], ["Mg", 0.6587, 0.9344, 0.5891], ["Y", 0.8235, 0.0098, 0.8776], ["O", 0.9701, 0.7617, 0.955], ["Mg", 0.7899, 0.7755, 0.9513], ["Y", 0.3094, 0.5005, 0.7401], ["O", 0.3583, 0.6778, 0.7107], ["O", 0.6638, 0.7625, 0.5696], ["Mg", 0.0849, 0.072, 0.8436], ["Mg", 0.9289, 0.0685, 0.5396], ["O", 0.6257, 0.6196, 0.4485], ["Y", 0.5802, 0.7821, 0.8667], ["O", 0.9864, 0.015, 0.6746]]}, "definitions": "The barrier for holes is the channel's valence edge less the insulator's, and that for electrons is the insulator's conduction edge less the channel's. By our own rule, the glass's valence edge passes over one filled level for every 20 anions, which in oxides usually puts it 0.2 to 0.7 eV under the highest, and with nitrogen can put it further. Its conduction edge passes over up to as many empty levels that are spread over fewer than ten atoms.", "run_times": ["r²SCAN and HSE06 on the channel's crystal in our DFT code (8 atoms): 26 s on 16 vCPUs (Intel Xeon).", "melt, quench and vibrations of the glass with PET-MAD, 6 runs (116 atoms): 1,567 to 2,259 s each on 4 vCPUs (AMD EPYC).", "r²SCAN relaxation of the glass in our DFT code, 6 runs (116 atoms): 139 to 597 s each on 16 vCPUs (AMD EPYC, Intel Xeon).", "levels of the glass in our DFT code, once with HSE06 and twice with dielectric-dependent PBE0, 6 runs (116 atoms): 293 to 658 s each on 16 vCPUs (AMD EPYC, Intel Xeon).", "melt and quench of the insulator on the channel with PET-MAD, 10 runs (233 atoms): 1,091 to 3,109 s each on 16 vCPUs (AMD EPYC, Intel Xeon).", "r²SCAN relaxation of the stack in our DFT code, 10 runs (233 atoms): 112 to 345 s each on 16 vCPUs (AMD EPYC, Intel Xeon)."]}